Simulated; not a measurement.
{"series": "Loss of AsH3 from B(AsH3)Z3 as a neutral molecule, in the gas", "what_changes": "the ligand Z, which stays", "about": "These values are gathered from the members' own records, and the series may have further members that aren't given here. A pair of members is compared in the methods that have both. The methods disagree on it if two put it in opposite orders, each by more than any stated margin, and it's otherwise too close to tell if one is within that margin. Signs are counted likewise. A percentage is null where the mean size is within the margin. Agreement between methods doesn't show that they're right.", "quantities": [{"quantity": "the reaction's enthalpy at 298 K, in kJ/mol", "methods_and_checks": ["Single points, in Gaussian bases, on PBE0-D3(BJ) structures, with shared vibrational and spin–orbit terms. CCSD(T) is in a triple-zeta basis, with MP2's correction to quadruple zeta. A member may never have been made. The check that follows covers only the members that are marked as within it. On 25 measured binding enthalpies of neutral ligands (mostly CO on transition metals, and amines and ethers on group 13), ωB97M-V is off by a mean of 13 kJ/mol (12%), and misses the marks that were set beforehand."], "members": [{"member": "BH3(AsH3) (Z = H)", "note": "It's within the check.", "ωB97M-V": 62.9, "PBE0-D3(BJ)": 84.1, "r²SCAN-D4": 78.2, "ωB97M(2)": 65.0, "CCSD(T)": 60.1}, {"member": "BMe3(AsH3) (Z = Me)", "note": "It's within the check. In the lowest form found, AsH3 is only loosely held, over 1.3 times the sum of the covalent radii from the centre.", "ωB97M-V": 3.8, "PBE0-D3(BJ)": 4.6, "r²SCAN-D4": 3.1, "ωB97M(2)": 2.9, "CCSD(T)": 4.6}, {"member": "BF3(AsH3) (Z = F)", "note": "It's within the check. In the lowest form found, AsH3 is only loosely held, over 1.3 times the sum of the covalent radii from the centre.", "ωB97M-V": 7.3, "PBE0-D3(BJ)": 7.5, "r²SCAN-D4": 7.4, "ωB97M(2)": 6.4, "CCSD(T)": 5.8}, {"member": "BCl3(AsH3) (Z = Cl)", "note": "It's within the check.", "ωB97M-V": -7.2, "PBE0-D3(BJ)": 5.9, "r²SCAN-D4": -5.0, "ωB97M(2)": -4.6, "CCSD(T)": -6.5}, {"member": "BBr3(AsH3) (Z = Br)", "note": "It's within the check.", "ωB97M-V": 9.7, "PBE0-D3(BJ)": 23.3, "r²SCAN-D4": 9.8, "ωB97M(2)": 14.3, "CCSD(T)": 12.2}], "agreement": {"margin": 4.0, "all methods": {"on_each_member's_sign": {"agree": 3, "disagree": 1, "too_close_to_tell": 1}, "on_each_pair's_order": {"agree": 6, "disagree": 0, "too_close_to_tell": 4}}, "PBE0-D3(BJ) against ωB97M-V": {"on_each_member's_sign": {"agree": 3, "disagree": 1, "too_close_to_tell": 1}, "on_each_pair's_order": {"agree": 6, "disagree": 0, "too_close_to_tell": 4}, "mean_difference": 9.78, "mean_absolute_difference_as_percent_of_the_mean_size": 53.8, "mean_absolute_difference_in_changes_between_members_as_percent_of_their_mean_size": 37.5}, "r²SCAN-D4 against ωB97M-V": {"on_each_member's_sign": {"agree": 4, "disagree": 0, "too_close_to_tell": 1}, "on_each_pair's_order": {"agree": 8, "disagree": 0, "too_close_to_tell": 2}, "mean_difference": 3.4, "mean_absolute_difference_as_percent_of_the_mean_size": 20.2, "mean_absolute_difference_in_changes_between_members_as_percent_of_their_mean_size": 23.3}, "ωB97M(2) against ωB97M-V": {"on_each_member's_sign": {"agree": 4, "disagree": 0, "too_close_to_tell": 1}, "on_each_pair's_order": {"agree": 8, "disagree": 0, "too_close_to_tell": 2}, "mean_difference": 1.5, "mean_absolute_difference_as_percent_of_the_mean_size": 12.2, "mean_absolute_difference_in_changes_between_members_as_percent_of_their_mean_size": 9.9}, "CCSD(T) against ωB97M-V": {"on_each_member's_sign": {"agree": 4, "disagree": 0, "too_close_to_tell": 1}, "on_each_pair's_order": {"agree": 8, "disagree": 0, "too_close_to_tell": 2}, "mean_difference": -0.06, "mean_absolute_difference_as_percent_of_the_mean_size": 9.1, "mean_absolute_difference_in_changes_between_members_as_percent_of_their_mean_size": 8.8}}}, {"quantity": "the length of the bond that breaks, in Å", "methods_and_checks": ["Relaxed in PBE0-D3(BJ), in the DFT code. On 33 measured gas-phase bond lengths, PBE0-D3(BJ) is off by a mean of 0.009 Å (0.5%), and passes the marks that were set beforehand."], "members": [{"member": "BH3(AsH3) (Z = H)", "PBE0-D3(BJ)": 2.051}, {"member": "BCl3(AsH3) (Z = Cl)", "PBE0-D3(BJ)": 2.153}, {"member": "BBr3(AsH3) (Z = Br)", "PBE0-D3(BJ)": 2.092}]}]}